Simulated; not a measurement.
{"formula": "Zn2Ni11O13", "space_group": "Immm", "property": "infrared spectrum", "method": {"name": "r²SCAN+U (U = 2.4 eV on Ni), from the harmonic vibrations at Γ and the Born charges, with those charges from Berry phases, and with the electronic permittivity in HSE06", "program": "dft", "known_error": "In our tests of r²SCAN on 200 measured infrared and Raman lines of 41 crystals, half of the frequencies were within 1.6% and nine in ten within 7%, soft ones worst, but no intensity was compared with a measurement; none of those tests was on a magnet."}, "notes": ["By symmetry, the optical modes are 12Ag + 12B2g + 12B3g, seen in Raman spectra alone; and 13B1u + 13B2u + 13B3u, seen in infrared spectra alone.", "Only a few kinds of bond are examined in naming a mode's motion, so it may also stretch others.", "The magnetic order has less symmetry than the atoms, and the modes are averaged over its domains, so any splitting that it causes is left out.", "The lines are at their harmonic, transverse frequencies. Stability away from Γ wasn't calculated. Intensities are areas, averaged over directions and for a mole of the formula as it's written. A relative one has the largest as 100, and is null where symmetry forbids the line. Brackets give the direction of the field that is absorbed. Only the main shares of the kinetic energy are given.", "The remaining notes are on the crystal's structure and ground state.", "In our tests on oxides of divalent Mn or Ni, the gap in r²SCAN with a U was mostly too narrow, by up to 1.8 eV.", "r²SCAN+U can choose the wrong magnetic order, or give one to a crystal that really has none."], "caution": "Some of these results are doubtful; see the notes after them.", "values": {"infrared_active_lines": 39, "strongest_line_cm-1": 374, "its_intensity_km_per_mol": 4720, "total_intensity_km_per_mol": 14760, "highest_polar_longitudinal_frequency_cm-1": 589, "lines": [{"frequency_cm-1": 63, "symmetry": "B3g", "relative_intensity": null, "raman_active": true, "kinetic_energy": "Ni 55%, Zn 26%, O 19%"}, {"frequency_cm-1": 64, "symmetry": "B2u (∥ b)", "relative_intensity": 0, "raman_active": false, "kinetic_energy": "Ni 76%, O 20%"}, {"frequency_cm-1": 68, "symmetry": "B3u (∥ a)", "relative_intensity": 0, "raman_active": false, "kinetic_energy": "Ni 75%, O 21%"}, {"frequency_cm-1": 73, "symmetry": "B2g", "relative_intensity": null, "raman_active": true, "kinetic_energy": "Ni 52%, Zn 30%, O 18%"}, {"frequency_cm-1": 118, "symmetry": "B1u (∥ c)", "relative_intensity": 0, "raman_active": false, "kinetic_energy": "Ni 77%, O 20%"}, {"frequency_cm-1": 119, "symmetry": "Ag", "relative_intensity": null, "raman_active": true, "kinetic_energy": "Ni 54%, Zn 27%, O 19%"}, {"frequency_cm-1": 123, "symmetry": "B2u (∥ b)", "relative_intensity": 0, "raman_active": false, "kinetic_energy": "Ni 61%, Zn 24%, O 16%"}, {"frequency_cm-1": 124, "symmetry": "B3g", "relative_intensity": null, "raman_active": true, "kinetic_energy": "Ni 67%, Zn 16%, O 16%"}, {"frequency_cm-1": 129, "symmetry": "B3u (∥ a)", "relative_intensity": 0, "raman_active": false, "kinetic_energy": "Zn 56%, Ni 36%"}, {"frequency_cm-1": 131, "symmetry": "B2g", "relative_intensity": null, "raman_active": true, "kinetic_energy": "Ni 51%, Zn 37%"}, {"frequency_cm-1": 158, "symmetry": "B3u (∥ a)", "relative_intensity": 1, "raman_active": false, "kinetic_energy": "Ni 64%, Zn 25%"}, {"frequency_cm-1": 159, "symmetry": "B2g", "relative_intensity": null, "raman_active": true, "kinetic_energy": "Ni 60%, Zn 29%"}, {"frequency_cm-1": 172, "symmetry": "B2u (∥ b)", "relative_intensity": 0, "raman_active": false, "kinetic_energy": "Ni 59%, Zn 30%"}, {"frequency_cm-1": 179, "symmetry": "B3g", "relative_intensity": null, "raman_active": true, "kinetic_energy": "Ni 73%, Zn 16%"}, {"frequency_cm-1": 181, "symmetry": "Ag", "relative_intensity": null, "raman_active": true, "kinetic_energy": "Ni 64%, Zn 28%"}, {"frequency_cm-1": 184, "symmetry": "B1u (∥ c)", "relative_intensity": 0, "raman_active": false, "kinetic_energy": "Ni 66%, Zn 26%"}, {"frequency_cm-1": 185, "symmetry": "B3u (∥ a)", "relative_intensity": 0, "raman_active": false, "kinetic_energy": "Ni 90%"}, {"frequency_cm-1": 188, "symmetry": "B2g", "relative_intensity": null, "raman_active": true, "kinetic_energy": "Ni 91%"}, {"frequency_cm-1": 194, "symmetry": "B2g", "relative_intensity": null, "raman_active": true, "kinetic_energy": "Ni 94%"}, {"frequency_cm-1": 194, "symmetry": "B3u (∥ a)", "relative_intensity": 0, "raman_active": false, "kinetic_energy": "Ni 95%"}, {"frequency_cm-1": 198, "symmetry": "B2g", "relative_intensity": null, "raman_active": true, "kinetic_energy": "Ni 94%"}, {"frequency_cm-1": 206, "symmetry": "B3u (∥ a)", "relative_intensity": 0, "raman_active": false, "kinetic_energy": "Ni 98%"}, {"frequency_cm-1": 207, "symmetry": "B3g", "relative_intensity": null, "raman_active": true, "kinetic_energy": "Ni 62%, Zn 30%"}, {"frequency_cm-1": 214, "symmetry": "B1u (∥ c)", "relative_intensity": 0, "raman_active": false, "kinetic_energy": "Ni 58%, Zn 31%"}, {"frequency_cm-1": 217, "symmetry": "Ag", "relative_intensity": null, "raman_active": true, "kinetic_energy": "Ni 75%"}, {"frequency_cm-1": 226, "symmetry": "B2u (∥ b)", "relative_intensity": 0, "raman_active": false, "kinetic_energy": "Ni 92%"}, {"frequency_cm-1": 229, "symmetry": "B1u (∥ c)", "relative_intensity": 0, "raman_active": false, "kinetic_energy": "Ni 82%"}, {"frequency_cm-1": 235, "symmetry": "B2u (∥ b)", "relative_intensity": 1, "raman_active": false, "kinetic_energy": "Ni 71%, Zn 22%"}, {"frequency_cm-1": 240, "symmetry": "Ag", "relative_intensity": null, "raman_active": true, "kinetic_energy": "Ni 94%"}, {"frequency_cm-1": 252, "symmetry": "B3g", "relative_intensity": null, "raman_active": true, "kinetic_energy": "Ni 93%"}, {"frequency_cm-1": 259, "symmetry": "B3g", "relative_intensity": null, "raman_active": true, "kinetic_energy": "Ni 91%"}, {"frequency_cm-1": 265, "symmetry": "B2u (∥ b)", "relative_intensity": 0, "raman_active": false, "kinetic_energy": "Ni 96%"}, {"frequency_cm-1": 269, "symmetry": "Ag", "relative_intensity": null, "raman_active": true, "kinetic_energy": "Ni 71%, Zn 26%"}, {"frequency_cm-1": 275, "symmetry": "B1u (∥ c)", "relative_intensity": 0, "raman_active": false, "kinetic_energy": "Ni 83%"}, {"frequency_cm-1": 280, "symmetry": "Ag", "relative_intensity": null, "raman_active": true, "kinetic_energy": "Ni 96%"}, {"frequency_cm-1": 283, "symmetry": "B1u (∥ c)", "relative_intensity": 0, "raman_active": false, "kinetic_energy": "Ni 100%"}, {"frequency_cm-1": 328, "symmetry": "B3u (∥ a)", "relative_intensity": 13, "raman_active": false, "kinetic_energy": "O 93%", "motion": "stretches Ni–O"}, {"frequency_cm-1": 329, "symmetry": "B2g", "relative_intensity": null, "raman_active": true, "kinetic_energy": "O 93%", "motion": "stretches Ni–O"}, {"frequency_cm-1": 334, "symmetry": "B2g", "relative_intensity": null, "raman_active": true, "kinetic_energy": "O 83%, Ni 17%", "motion": "stretches Ni–O"}, {"frequency_cm-1": 337, "symmetry": "B3u (∥ a)", "relative_intensity": 2, "raman_active": false, "kinetic_energy": "O 88%", "motion": "stretches Ni–O"}, {"frequency_cm-1": 358, "symmetry": "B3u (∥ a)", "relative_intensity": 2, "raman_active": false, "kinetic_energy": "O 95%", "motion": "stretches Ni–O"}, {"frequency_cm-1": 360, "symmetry": "B2g", "relative_intensity": null, "raman_active": true, "kinetic_energy": "O 99%", "motion": "stretches Ni–O"}, {"frequency_cm-1": 365, "symmetry": "B2g", "relative_intensity": null, "raman_active": true, "kinetic_energy": "O 83%, Ni 17%", "motion": "stretches Ni–O"}, {"frequency_cm-1": 370, "symmetry": "B3g", "relative_intensity": null, "raman_active": true, "kinetic_energy": "O 78%, Ni 20%", "motion": "stretches Ni–O"}, {"frequency_cm-1": 370, "symmetry": "B3u (∥ a)", "relative_intensity": 21, "raman_active": false, "kinetic_energy": "O 81%, Ni 18%", "motion": "stretches Ni–O"}, {"frequency_cm-1": 370, "symmetry": "B2u (∥ b)", "relative_intensity": 73, "raman_active": false, "kinetic_energy": "O 78%, Ni 21%", "motion": "stretches Ni–O"}, {"frequency_cm-1": 374, "symmetry": "B1u (∥ c)", "relative_intensity": 100, "raman_active": false, "kinetic_energy": "O 78%, Ni 22%", "motion": "stretches Ni–O"}, {"frequency_cm-1": 378, "symmetry": "B3u (∥ a)", "relative_intensity": 65, "raman_active": false, "kinetic_energy": "O 79%, Ni 21%", "motion": "stretches Ni–O"}, {"frequency_cm-1": 382, "symmetry": "B2u (∥ b)", "relative_intensity": 12, "raman_active": false, "kinetic_energy": "O 79%, Ni 21%", "motion": "stretches Ni–O"}, {"frequency_cm-1": 386, "symmetry": "B3g", "relative_intensity": null, "raman_active": true, "kinetic_energy": "O 82%, Ni 18%", "motion": "stretches Ni–O"}, {"frequency_cm-1": 386, "symmetry": "B2u (∥ b)", "relative_intensity": 16, "raman_active": false, "kinetic_energy": "O 82%, Ni 18%", "motion": "stretches Ni–O"}, {"frequency_cm-1": 387, "symmetry": "B3u (∥ a)", "relative_intensity": 1, "raman_active": false, "kinetic_energy": "O 95%", "motion": "stretches Ni–O"}, {"frequency_cm-1": 391, "symmetry": "B2g", "relative_intensity": null, "raman_active": true, "kinetic_energy": "O 93%", "motion": "stretches Ni–O"}, {"frequency_cm-1": 401, "symmetry": "B3g", "relative_intensity": null, "raman_active": true, "kinetic_energy": "O 88%", "motion": "stretches Ni–O"}, {"frequency_cm-1": 405, "symmetry": "B2u (∥ b)", "relative_intensity": 1, "raman_active": false, "kinetic_energy": "O 89%", "motion": "stretches Ni–O"}, {"frequency_cm-1": 410, "symmetry": "B2g", "relative_intensity": null, "raman_active": true, "kinetic_energy": "O 91%", "motion": "stretches Ni–O"}, {"frequency_cm-1": 415, "symmetry": "B3u (∥ a)", "relative_intensity": 0, "raman_active": false, "kinetic_energy": "O 91%", "motion": "stretches Ni–O"}, {"frequency_cm-1": 425, "symmetry": "Ag", "relative_intensity": null, "raman_active": true, "kinetic_energy": "O 91%", "motion": "stretches Ni–O"}, {"frequency_cm-1": 429, "symmetry": "B2u (∥ b)", "relative_intensity": 0, "raman_active": false, "kinetic_energy": "O 94%", "motion": "stretches Ni–O"}, {"frequency_cm-1": 430, "symmetry": "B1u (∥ c)", "relative_intensity": 0, "raman_active": false, "kinetic_energy": "O 91%", "motion": "stretches Ni–O"}, {"frequency_cm-1": 431, "symmetry": "B3g", "relative_intensity": null, "raman_active": true, "kinetic_energy": "O 94%", "motion": "stretches Ni–O"}, {"frequency_cm-1": 454, "symmetry": "B3g", "relative_intensity": null, "raman_active": true, "kinetic_energy": "O 97%", "motion": "stretches Ni–O"}, {"frequency_cm-1": 458, "symmetry": "B2u (∥ b)", "relative_intensity": 0, "raman_active": false, "kinetic_energy": "O 97%", "motion": "stretches Ni–O"}, {"frequency_cm-1": 466, "symmetry": "B1u (∥ c)", "relative_intensity": 0, "raman_active": false, "kinetic_energy": "O 96%", "motion": "stretches Ni–O"}, {"frequency_cm-1": 468, "symmetry": "Ag", "relative_intensity": null, "raman_active": true, "kinetic_energy": "O 96%", "motion": "stretches Ni–O"}, {"frequency_cm-1": 474, "symmetry": "B2u (∥ b)", "relative_intensity": 0, "raman_active": false, "kinetic_energy": "O 98%", "motion": "stretches Ni–O"}, {"frequency_cm-1": 476, "symmetry": "B3g", "relative_intensity": null, "raman_active": true, "kinetic_energy": "O 98%", "motion": "stretches Ni–O and Zn–O"}, {"frequency_cm-1": 498, "symmetry": "Ag", "relative_intensity": null, "raman_active": true, "kinetic_energy": "O 100%", "motion": "stretches Ni–O"}, {"frequency_cm-1": 499, "symmetry": "B1u (∥ c)", "relative_intensity": 0, "raman_active": false, "kinetic_energy": "O 100%", "motion": "stretches Ni–O"}, {"frequency_cm-1": 523, "symmetry": "B1u (∥ c)", "relative_intensity": 0, "raman_active": false, "kinetic_energy": "O 95%", "motion": "stretches Ni–O"}, {"frequency_cm-1": 527, "symmetry": "Ag", "relative_intensity": null, "raman_active": true, "kinetic_energy": "O 95%", "motion": "stretches Ni–O"}, {"frequency_cm-1": 550, "symmetry": "Ag", "relative_intensity": null, "raman_active": true, "kinetic_energy": "O 86%", "motion": "stretches Ni–O"}, {"frequency_cm-1": 551, "symmetry": "B1u (∥ c)", "relative_intensity": 0, "raman_active": false, "kinetic_energy": "O 86%", "motion": "stretches Ni–O"}, {"frequency_cm-1": 567, "symmetry": "Ag", "relative_intensity": null, "raman_active": true, "kinetic_energy": "O 81%, Ni 17%", "motion": "stretches Ni–O"}, {"frequency_cm-1": 571, "symmetry": "B1u (∥ c)", "relative_intensity": 0, "raman_active": false, "kinetic_energy": "O 80%, Ni 19%", "motion": "stretches Ni–O"}]}, "structure": {"cell": {"a": 2.967, "b": 4.193, "c": 38.604}, "sites": [["Zn", "4i", 0, 0, 0.1537], ["Ni", "2a", 0, 0, 0], ["Ni", "4i", 0, 0, 0.0764], ["Ni", "4i", 0, 0, 0.231], ["Ni", "4i", 0, 0, 0.3076], ["Ni", "4i", 0, 0, 0.3851], ["Ni", "4i", 0, 0, 0.4617], ["O", "2d", 0.5, 0, 0.5], ["O", "4j", 0.5, 0, 0.0382], ["O", "4j", 0.5, 0, 0.1144], ["O", "4j", 0.5, 0, 0.193], ["O", "4j", 0.5, 0, 0.2694], ["O", "4j", 0.5, 0, 0.3463], ["O", "4j", 0.5, 0, 0.4234]], "relaxed_in": "r²SCAN+U (U = 2.4 eV on Ni)", "starting_structure": "a calculated one from the Materials Project"}, "ground_state": {"method": "r²SCAN+U", "program": "dft", "energy_above_hull_meV_per_atom": 18, "magnetic_order": "antiferromagnetic"}, "notes_on_the_results": {"notes": ["Those differ slightly, which adds to the error of any difference between the runs, and can by itself fail a check.", "The field's k-mesh was a little too coarse. So HSE06's response is corrected by half of the change that PBEsol+U shows from that mesh to a converged one, since HSE06's electronic permittivity changed by about that share in our tests. Uncorrected, the mean electronic permittivity is 4.94. In our tests HSE06's electronic permittivity was 5% below the measured one in MnO, and 7 to 25% below PBEsol+U's in four oxides.", "The Born charges, as means over directions and each element's atoms, are 2.47 for Zn, 2.17 for Ni and −2.21 for O."]}, "run_times": {"this_property": ["r²SCAN+U finite-difference Γ-point phonons with their ground state (52 atoms, 20 k-points, spin-polarised): 40 min on 16 vCPUs (AMD EPYC).", "r²SCAN+U single point with Berry-phase polarisation, 41 runs (52 atoms, 5×5×5 k-mesh, spin-polarised): 1.8 to 5.0 min each on 16 vCPUs (AMD EPYC), summing to 2.8 h.", "HSE06 single point (52 atoms, 9 k-points, spin-polarised): 73 s on 16 vCPUs (AMD EPYC).", "HSE06 DFPT permittivity and Born charges with their ground state (52 atoms, 9 k-points, spin-polarised): 60 min on 32 vCPUs (AMD EPYC).", "PBEsol+U single point (52 atoms, 20 k-points, spin-polarised): 80 s on 4 vCPUs (Intel Xeon Platinum 8259CL).", "PBEsol+U single point (52 atoms, 120 k-points, spin-polarised): 51 s on 16 vCPUs (AMD EPYC).", "PBEsol+U single point with band energies, 2 runs (52 atoms, 120 k-points, spin-polarised): 65 s (bands at 29 k-points) and 1.9 min (bands at 70 k-points) on 16 vCPUs (AMD EPYC).", "PBEsol+U DFPT permittivity and Born charges with their ground state (52 atoms, 9 k-points, spin-polarised): 9.2 min on 16 vCPUs (AMD EPYC).", "PBEsol+U DFPT permittivity and Born charges with their ground state (52 atoms, 60 k-points, further k-points of its own for the field's response, spin-polarised): 4.9 min on 16 vCPUs (AMD EPYC).", "Together these used 93 vCPU-hours."]}}